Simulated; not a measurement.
{"material": "amorphous SiO₂/largely crystalline HfO₂ with an oxide layer of 50% Ge and 50% Tl", "family": "dipole layers between amorphous silica and largely crystalline hafnia", "design": {"dopant": "Tl", "codopant": "Ge", "share": 50}, "added_cations_1e14_per_cm2": {"Ge": 3.63, "Tl": 3.63}, "method": "Learned potentials made this structure. NEP89 quenched the two films, and PET-MAD relaxed them, and then, with every mass set to 25 u, melted the middle of the stack at 5000 K, held it at 3200 K for 4.5 ps, cooled it to 1400 K in 9 ps and then to 100 K, and relaxed it. r²SCAN at 500 eV (PAW, Γ point, dipole correction) then relaxed it for up to 12 steps, towards 0.12 eV/Å. Atoms tagged 0 stayed where the potentials put them, and those tagged 2 moved as one body. The undoped stacks' and crystalline oxides' values were calculated beforehand in the DFT code, with the same PAW files. A threshold shift is the vacuum step of a blank, which is the same stack with a layer of HfO₂, less this stack's.", "check_against_measurements": "This method missed its check: for six elements, differences between mean shifts were 0.32 V off, where 0.25 was allowed and predicting no change gives 0.44. That supports a large change's direction, and not its size. The other quantities are unchecked. No measured shift was compared for Ge. No measured shift was compared for Tl.", "limits": "There is no silicon channel, gate metal or fixed charge, and the layer was put at the interface by hand. The potentials have no explicit long-range electrostatics. PET-MAD's energies favour large dipoles more than r²SCAN's do, so it probably exaggerates differences between layers. The slab's free faces can set its gap. The melt's height is fixed by an assumed volume for each oxide, which the added thickness mostly repeats.", "note": "This is one small glass. Its step scatters from glass to glass by 0.6 to 1.2 V, depending on the layer, so only the mean of many is a prediction. A state's shares are as the DFT code divides it among the atoms, and another division would give other shares.", "zero_of_the_shifts": "The blank only adds HfO₂ to HfO₂, which should shift nothing, yet its vacuum step lies 0.26 ± 0.05 V from that of the stack with no layer, for an unknown cause. So the zero of these shifts is unsure by about that much, and those from the blank were mostly more negative than the measured ones.", "threshold_shift_of_all_cells_V": {"mean": -0.809, "standard_error": 0.084, "cells": 128, "mean_from_the_stack_with_no_layer": -0.544}, "r2SCAN": {"vacuum_step_hafnia_less_silica_eV": -1.615, "slab_gap_eV": 3.518, "highest_filled_state_shares": {"O": 0.58, "Si": 0.0, "Hf": 0.03, "Tl": 0.38, "Ge": 0.01}, "lowest_empty_state_shares": {"O": 0.47, "Si": 0.01, "Hf": 0.33, "Tl": 0.05, "Ge": 0.13}, "threshold_shift_V": 0.226, "largest_force_left_eV_per_angstrom": 0.046, "dopants": {"Ge": {"effective_coordination_number": 4.71, "oxygen_bond_angstrom": 1.819, "share_of_its_oxygens_on_Si": 0.25, "share_of_its_oxygens_on_Hf": 0.69}, "Tl": {"effective_coordination_number": 3.35, "oxygen_bond_angstrom": 2.657, "share_of_its_oxygens_on_Si": 0.47, "share_of_its_oxygens_on_Hf": 0.6}}, "Si_O_Si_bridges": 45, "oxygens_on_one_Si": 6, "O_O_bonds": 0}, "structure_from_the_learned_potentials": {"cell_angstrom": [10.5, 10.5, 29.0], "elements": "O O O Si O O Si Si O O O O O O Si O O Si Si O O O Si O O Si Si Si Si O O O Si Si O O O O O O O O O Si O Si O O O O O O Si Si Si O Si O Si O Si O O Si O Si Si O O O O O O O Hf O O O Hf O O O Hf O O O O Hf Hf Hf O Hf Hf Hf O Hf Hf O Hf O Hf Hf O O O Hf Hf O O O O O Hf O O O Hf O O O Hf Hf O Hf O Hf Hf O O O O O O O O O Hf O O O O O O O Tl Ge O Tl O O Ge Ge Tl Ge O O O O O O Tl O", "tags": "001010111011001110000110000011110101011110001100110011000111111100001100212122211211121222112121112111212212211112122212222121111112221122221212111111111111111111", "positions_angstrom": [[1.993, 1.491, 8.858], [4.124, 2.274, 7.461], [2.114, 8.98, 12.322], [9.264, 4.665, 5.936], [8.824, 9.68, 10.541], [5.684, 2.677, 5.429], [4.845, 10.287, 9.47], [3.663, 3.951, 11.239], [7.871, 1.32, 9.805], [8.797, 4.752, 7.491], [7.336, 8.497, 12.276], [0.87, 5.732, 9.682], [2.145, 7.383, 7.921], [10.11, 0.345, 8.613], [6.35, 5.262, 10.594], [10.051, 8.815, 12.53], [3.482, 3.489, 9.716], [0.971, 0.713, 7.85], [4.201, 2.12, 5.855], [4.209, 0.537, 5.493], [8.827, 8.846, 5.946], [3.897, 2.692, 12.229], [8.629, 0.058, 9.195], [0.707, 1.694, 6.567], [6.186, 9.282, 5.926], [2.077, 8.446, 6.688], [9.853, 7.606, 6.256], [4.667, 9.713, 6.314], [4.168, 1.79, 13.535], [4.722, 8.415, 12.15], [7.726, 5.301, 11.533], [6.643, 4.776, 9.033], [0.854, 7.152, 8.885], [8.541, 3.897, 11.345], [7.365, 2.613, 7.56], [1.688, 4.34, 16.554], [4.688, 10.034, 7.902], [3.552, 10.02, 10.429], [0.86, 6.648, 12.169], [0.804, 8.265, 10.1], [4.87, 4.993, 11.289], [10.065, 7.369, 7.882], [2.804, 2.816, 5.282], [7.881, 3.848, 8.478], [5.249, 1.339, 9.711], [6.533, 1.718, 10.598], [1.689, 9.894, 7.293], [1.978, 3.761, 7.559], [10.154, 4.346, 11.707], [6.161, 6.89, 10.436], [3.549, 8.567, 6.013], [7.71, 10.076, 7.949], [3.59, 9.563, 11.997], [0.865, 5.301, 11.264], [2.926, 2.761, 8.428], [8.186, 3.61, 5.263], [1.425, 3.113, 6.174], [6.035, 9.383, 10.086], [8.612, 9.482, 12.146], [8.542, 0.186, 13.303], [6.083, 8.243, 11.252], [6.71, 3.246, 11.025], [6.474, 0.873, 11.99], [0.823, 8.197, 11.728], [9.304, 6.249, 5.52], [7.235, 2.443, 5.938], [7.643, 9.903, 6.339], [7.726, 0.898, 5.647], [8.868, 3.582, 9.749], [2.235, 4.557, 11.701], [0.268, 4.088, 5.603], [0.856, 7.983, 5.704], [8.355, 4.705, 23.684], [9.8, 10.039, 18.424], [1.811, 2.952, 23.308], [0.243, 2.136, 15.447], [8.353, 1.206, 23.68], [0.34, 9.954, 21.923], [9.726, 8.203, 22.209], [4.189, 1.237, 20.058], [4.195, 9.843, 18.151], [0.338, 2.955, 21.921], [5.514, 8.196, 18.545], [6.664, 6.511, 18.017], [9.444, 4.565, 19.876], [3.062, 9.96, 21.725], [4.204, 8.173, 20.111], [1.812, 9.953, 23.31], [1.812, 6.452, 23.304], [7.062, 6.453, 23.312], [5.503, 4.313, 16.152], [2.656, 2.974, 19.672], [4.478, 8.205, 22.207], [2.854, 10.037, 19.64], [3.106, 8.205, 23.676], [8.127, 9.92, 19.64], [8.073, 6.398, 19.619], [9.089, 1.989, 17.817], [7.058, 2.952, 23.309], [7.813, 2.334, 15.245], [8.047, 2.897, 19.546], [0.318, 4.866, 18.112], [0.663, 1.204, 23.736], [6.734, 9.831, 18.103], [3.106, 4.702, 23.675], [9.726, 1.203, 22.209], [2.147, 2.428, 16.483], [5.915, 8.207, 23.737], [5.588, 2.952, 21.919], [5.758, 2.182, 14.029], [10.456, 8.233, 16.268], [5.398, 1.194, 16.375], [5.462, 1.022, 18.375], [3.064, 6.455, 21.721], [9.416, 8.145, 20.064], [5.59, 6.455, 21.922], [4.473, 1.202, 22.209], [0.665, 4.706, 23.734], [6.926, 8.158, 19.964], [8.314, 9.954, 21.726], [7.061, 9.953, 23.309], [9.724, 4.704, 22.209], [8.356, 8.203, 23.682], [5.493, 4.814, 18.226], [0.665, 8.201, 23.735], [2.812, 6.503, 19.546], [0.105, 8.129, 18.202], [6.955, 1.171, 19.837], [9.411, 6.492, 18.121], [6.54, 2.897, 17.963], [6.914, 4.655, 19.723], [8.312, 6.453, 21.726], [0.34, 6.453, 21.915], [5.914, 4.703, 23.734], [9.489, 1.329, 20.106], [1.531, 0.602, 17.462], [4.477, 4.703, 22.205], [5.912, 1.203, 23.735], [3.059, 2.949, 21.722], [3.104, 1.205, 23.685], [4.204, 4.655, 19.911], [8.31, 2.957, 21.725], [1.691, 4.793, 19.754], [5.592, 9.954, 21.916], [2.683, 6.35, 15.637], [6.102, 2.698, 15.937], [1.589, 1.091, 19.959], [1.005, 9.871, 15.048], [3.197, 2.18, 14.761], [3.66, 2.7, 17.939], [0.198, 1.134, 18.664], [9.308, 2.726, 16.208], [8.578, 6.763, 15.474], [7.434, 1.621, 13.308], [8.568, 2.809, 12.649], [1.465, 6.544, 17.967], [9.338, 4.392, 16.658], [3.887, 0.256, 13.073], [4.181, 6.535, 18.038], [0.91, 2.845, 18.394], [0.636, 1.987, 12.763], [1.712, 8.415, 19.517]]}, "structure_after_r2SCAN": {"cell_angstrom": [10.5, 10.5, 29.0], "elements": "O O O Si O O Si Si O O O O O O Si O O Si Si O O O Si O O Si Si Si Si O O O Si Si O O O O O O O O O Si O Si O O O O O O Si Si Si O Si O Si O Si O O Si O Si Si O O O O O O O Hf O O O Hf O O O Hf O O O O Hf Hf Hf O Hf Hf Hf O Hf Hf O Hf O Hf Hf O O O Hf Hf O O O O O Hf O O O Hf O O O Hf Hf O Hf O Hf Hf O O O O O O O O O Hf O O O O O O O Tl Ge O Tl O O Ge Ge Tl Ge O O O O O O Tl O", "tags": "001010111011001110000110000011110101011110001100110011000111111100001100212122211211121222112121112111212212211112122212222121111112221122221212111111111111111111", "positions_angstrom": [[1.993, 1.491, 8.858], [4.124, 2.274, 7.461], [2.121, 8.902, 12.269], [9.264, 4.665, 5.936], [8.828, 9.584, 10.482], [5.684, 2.677, 5.429], [4.864, 10.233, 9.462], [3.692, 3.88, 11.232], [7.912, 1.297, 9.82], [8.797, 4.752, 7.491], [7.331, 8.409, 12.233], [0.883, 5.714, 9.668], [2.145, 7.383, 7.921], [10.11, 0.345, 8.613], [6.362, 5.153, 10.625], [10.038, 8.654, 12.485], [3.537, 3.482, 9.693], [0.971, 0.713, 7.85], [4.201, 2.12, 5.855], [4.209, 0.537, 5.493], [8.827, 8.846, 5.946], [3.933, 2.585, 12.171], [8.639, 0.031, 9.186], [0.707, 1.694, 6.567], [6.186, 9.282, 5.926], [2.077, 8.446, 6.688], [9.853, 7.606, 6.256], [4.667, 9.713, 6.314], [4.226, 1.628, 13.426], [4.706, 8.263, 12.072], [7.747, 5.226, 11.562], [6.631, 4.726, 9.042], [0.854, 7.152, 8.885], [8.587, 3.843, 11.347], [7.365, 2.613, 7.56], [1.714, 3.729, 16.431], [4.688, 10.034, 7.902], [3.549, 9.925, 10.368], [0.931, 6.562, 12.153], [0.796, 8.244, 10.093], [4.884, 4.934, 11.347], [10.065, 7.369, 7.882], [2.804, 2.816, 5.282], [7.881, 3.848, 8.478], [5.266, 1.279, 9.71], [6.551, 1.68, 10.577], [1.689, 9.894, 7.293], [1.978, 3.761, 7.559], [10.186, 4.287, 11.698], [6.195, 6.782, 10.414], [3.549, 8.567, 6.013], [7.71, 10.076, 7.949], [3.603, 9.433, 11.915], [0.9, 5.226, 11.233], [2.926, 2.761, 8.428], [8.186, 3.61, 5.263], [1.425, 3.113, 6.174], [6.038, 9.296, 10.058], [8.628, 9.355, 12.076], [8.617, 0.077, 13.183], [6.089, 8.14, 11.204], [6.697, 3.209, 11.006], [6.507, 0.801, 11.942], [0.838, 8.102, 11.705], [9.304, 6.249, 5.52], [7.235, 2.443, 5.938], [7.643, 9.903, 6.339], [7.726, 0.898, 5.647], [8.877, 3.565, 9.74], [2.249, 4.452, 11.679], [0.268, 4.088, 5.603], [0.856, 7.983, 5.704], [8.485, 4.025, 23.528], [9.918, 9.364, 18.285], [1.941, 2.272, 23.152], [0.29, 1.554, 15.291], [8.482, 0.525, 23.524], [0.469, 9.273, 21.767], [9.856, 7.522, 22.054], [4.322, 0.558, 19.892], [4.313, 9.177, 17.982], [0.467, 2.274, 21.765], [5.647, 7.539, 18.4], [6.792, 5.862, 17.907], [9.564, 3.916, 19.745], [3.192, 9.28, 21.569], [4.334, 7.518, 19.961], [1.941, 9.273, 23.155], [1.942, 5.771, 23.148], [7.192, 5.772, 23.156], [5.49, 3.773, 16.123], [2.742, 2.306, 19.535], [4.607, 7.525, 22.051], [2.99, 9.377, 19.496], [3.236, 7.525, 23.521], [8.247, 9.263, 19.484], [8.203, 5.744, 19.471], [9.164, 1.281, 17.655], [7.188, 2.272, 23.153], [7.846, 1.877, 15.137], [8.163, 2.238, 19.393], [0.418, 4.239, 17.991], [0.792, 0.524, 23.581], [6.858, 9.175, 17.938], [3.236, 4.022, 23.519], [9.855, 0.523, 22.053], [2.192, 1.834, 16.353], [6.044, 7.526, 23.581], [5.717, 2.272, 21.763], [5.781, 1.985, 13.978], [10.624, 7.597, 16.111], [5.479, 0.611, 16.201], [5.582, 0.342, 18.194], [3.194, 5.774, 21.565], [9.545, 7.474, 19.917], [5.72, 5.774, 21.766], [4.603, 0.522, 22.053], [0.794, 4.026, 23.578], [7.053, 7.517, 19.823], [8.443, 9.273, 21.57], [7.19, 9.273, 23.153], [9.853, 4.023, 22.054], [8.486, 7.523, 23.526], [5.603, 4.194, 18.154], [0.794, 7.52, 23.579], [2.921, 5.859, 19.404], [0.24, 7.466, 18.046], [7.074, 0.518, 19.664], [9.525, 5.862, 17.963], [6.633, 2.27, 17.812], [7.046, 3.99, 19.61], [8.442, 5.773, 21.57], [0.47, 5.772, 21.759], [6.043, 4.023, 23.578], [9.606, 0.662, 19.953], [1.591, -0.02, 17.276], [4.606, 4.023, 22.049], [6.041, 0.522, 23.579], [3.188, 2.268, 21.566], [3.234, 0.524, 23.529], [4.315, 3.979, 19.793], [8.439, 2.276, 21.569], [1.814, 4.139, 19.609], [5.722, 9.274, 21.76], [2.979, 5.55, 15.469], [6.119, 2.177, 15.865], [1.703, 0.408, 19.793], [1.21, 9.299, 15.004], [3.248, 1.927, 14.662], [3.702, 2.04, 17.799], [0.298, 0.469, 18.505], [9.371, 2.108, 16.099], [8.884, 6.131, 15.194], [7.502, 1.478, 13.254], [8.588, 2.725, 12.617], [1.593, 5.901, 17.834], [9.39, 3.744, 16.619], [3.957, 0.108, 12.963], [4.298, 5.885, 17.92], [0.975, 2.199, 18.279], [0.636, 1.742, 12.662], [1.84, 7.768, 19.374]]}, "run_times": ["melt and quench of 2 cells with the learned potential PET-MAD, 64 runs (162 atoms): 2,270 to 5,699 s each on 4 vCPUs (AMD EPYC, Intel Xeon).", "r²SCAN relaxation, 128 runs (162 atoms): 89 to 699 s each on 16 vCPUs (AMD EPYC, Intel Xeon).", "HSE06 single point, 4 runs (162 atoms): 408 to 1,136 s each on 16 vCPUs (AMD EPYC, Intel Xeon)."]}